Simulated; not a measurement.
{"property": "hyperfine couplings of a paramagnetic defect, as ESR and ENDOR would see them", "host": "hafnon, HfSiO₄", "formula": "HfSiO4", "defect": "N on a site of O next to Si on a site of Hf", "symbol": "N_O–Si_Hf", "charge": 0, "spin_S": "1/2", "method": "Every coupling is calculated by DFT, and not measured, in the plane-wave PAW program VASP 6.6.1 (a patched build), with the tensors as in Szász, Hornos, Marsman and Gali (Phys. Rev. B 88, 075202). Each is under its method's name: the screened hybrid HSE06; DD-PBE0, an unscreened hybrid with a share of 1/ε∞ = 0.269 of exact exchange (with ε∞ from r²SCAN in our DFT code); the meta-GGA r²SCAN; or the GGA PBEsol. With less exact exchange a trapped carrier tends to spread further. The cell has 180 sites, on r²SCAN's lattice from our DFT code, with the Γ point alone, a cutoff of 400 eV and the PAW files Hf_sv, N, O and Si_GW. The starting structure and the spin came from an earlier search over sites, shapes and spins, in r²SCAN and HSE06 in our DFT code. HSE06 relaxed it at that spin, aiming at forces under 0.05 eV/Å. Each method was then made self-consistent at that one structure and spin, from HSE06's orbitals. The contact term includes VASP's perturbative term for the core's polarisation at N and O, which VASP finds with a GGA's potential in every method. It leaves out the frozen core's polarisation at Hf and Si. No quadrupole coupling is given for Hf, as the field gradient there depends too much on the PAW file or on spin–orbit coupling. The calculation is scalar-relativistic, with no spin–orbit coupling, and so has no g shift and no orbital term. It has no vibrations either. Nuclear spins, moments and abundances are from EasySpin's table, after Stone (IAEA INDC(NDS)-0658 and 0650).", "lab_check": "For nuclei other than transition-metal guests' own, the method passed its check against 73 measured couplings of 45 centres: HSE06's median error in a coupling's size was 7%, with 65 within 30%. DD-PBE0's was 7%, r²SCAN's 10% and PBEsol's 19%. HSE06's median error in 16 measured quadrupole couplings' sizes was 8%, and 58 of 71 centres had the point group of their source's model. Signs weren't checked, and many of the measured values were read from abstracts or from others' tables. Another 8 measured centres have no finished calculation.", "known_error": "In tests in HSE06 on a few centres, the largest coupling of the atom with the most spin changed by up to 7% in a cell twice as large (5 centres, in SiC, AlN, Si₃N₄ and HfO₂), by up to 3% with a higher cutoff and finer grids (9 centres), and by under 1% when relaxed further (10). In the first two of those tests, weaker couplings changed by up to 11% and 6%. All of those were at the Γ point. For five more centres in smaller cells of InGaZnO₄, In₂O₃ and ZnO, three of them at a mean-value point, the higher cutoff and finer grids changed none by over 4%. In narrower gaps the spin reaches further, and the errors are larger: for Se⁺ in Si, in PBEsol, 512 sites on a mesh changed the nearest Si's coupling by about 20%, and a weaker one by over a factor of two. Each PAW file was tested on a few small radicals or free ions, against all-electron X2C in PySCF in the same functional, with the coupling's operator by our own code. Each isotope below has VASP's error in a for the worst test with s-like spin, and for the worst with pure p or d spin, whose a comes from polarisation alone, where there was such a test. Those errors are percentages of the all-electron HSE06 value, and a positive one lies on the side away from zero. With p or d spin, much of r²SCAN's and PBEsol's difference from HSE06 in a is this error in the core's treatment, so b and the atoms' spins compare the functionals more fairly. The field gradients weren't tested in that way. Quadrupole couplings of B, Zn, Ga, Ge and In may be somewhat off. Searching 61 defects again, with three times the random moves, found a lower state at 7 of their 183 stable charges (4%).", "definitions": "Couplings are for H = S·A·I, with the state's whole spin S, and include the sign of the isotope's magnetic moment. The isotropic part a is the contact term. The axial part b is half of the dipolar principal value of largest size, so an axial tensor has a + 2b along its axis and a − b across it. At g = 2, 28.0 MHz splits a line by 1 mT. Vzz is the electric field gradient's principal value of largest size, and η is |Vxx − Vyy|/|Vzz|. In the methods other than HSE06, b and Vzz are from the principal values whose axes lie nearest to HSE06's. An atom's spin is the net spin, in electrons, of all the space that is nearer to it than to any other atom, so a vacancy's is shared among its neighbours. The parts by angular momentum are those within its PAW sphere, which misses much of a diffuse orbital and can take in some of a neighbour's. Places are in Å from the defect's middle. They and the axes are in the Cartesian frame of the primitive cell below. A small v is a vacancy.", "structure_in_HSE06": {"in_words": "One Si lies 0.50 Å from an 8-fold site of Hf, with 5 O at 1.80 to 2.00 Å, 1 N at 1.93 Å and 1 Si at 2.61 Å. One N lies 0.35 Å from a 3-fold site of O, with 2 Si at 1.78 to 1.93 Å and 1 Hf at 2.41 Å. Those two atoms are 1.93 Å apart.", "atoms_as_element_x_y_z_spin": ["Si 0.00 -0.87 0.42 -0.01", "N 0.00 0.87 -0.42 0.89", "Si 0.00 2.23 -1.57 0.01", "O 1.80 -0.87 0.40 0.02", "O -1.80 -0.87 0.40 0.02", "O 0.00 -2.03 1.86 0.00", "O 0.00 0.29 1.91 0.00", "O 0.00 -2.68 -0.42 0.00", "Hf -0.01 2.39 1.44 -0.01", "O 0.00 3.46 -0.48 0.01", "Si 0.00 -0.89 3.04 0.00", "O -1.32 -0.88 -2.21 0.01", "O 1.32 -0.88 -2.21 0.01", "O -1.22 2.32 -2.64 0.01", "O 2.05 2.38 1.00 0.01", "O 1.21 2.32 -2.65 0.01", "O -2.07 2.38 1.00 0.01"]}, "spin_on_all_atoms_by_element": {"HSE06": {"Hf": -0.01, "N": 0.9, "O": 0.11, "Si": 0.0}, "DD-PBE0": {"Hf": -0.01, "N": 0.9, "O": 0.11, "Si": 0.0}, "r²SCAN": {"Hf": -0.01, "N": 0.88, "O": 0.14, "Si": -0.01}, "PBEsol": {"Hf": -0.01, "N": 0.81, "O": 0.19, "Si": 0.01}}, "isotopes": {"¹⁴N": {"I": "1", "γ/2π_MHz/T": 3.078, "Q_barn": 0.02044, "natural_abundance_percent": 99.632, "tests_on_radicals": {"with s-like spin": {"all_electron_a_in_HSE06_MHz": 127, "VASP's_error_percent": {"HSE06": 2, "r²SCAN": 13, "PBEsol": 5}}, "with pure p spin": {"all_electron_a_in_HSE06_MHz": 26.2, "VASP's_error_percent": {"HSE06": 6, "r²SCAN": 67, "PBEsol": 22}}, "VASP's_error_in_b_in_HSE06_percent": 3}}, "²⁹Si": {"I": "1/2", "γ/2π_MHz/T": -8.465, "natural_abundance_percent": 4.6832, "tests_on_radicals": {"with s-like spin": {"all_electron_a_in_HSE06_MHz": -416, "VASP's_error_percent": {"HSE06": 1, "r²SCAN": -5, "PBEsol": 2}}, "with pure p spin": {"all_electron_a_in_HSE06_MHz": -145, "VASP's_error_percent": {"HSE06": 3, "r²SCAN": -15, "PBEsol": 8}}, "VASP's_error_in_b_in_HSE06_percent": -1}}, "¹⁷⁷Hf": {"I": "7/2", "γ/2π_MHz/T": 1.728, "Q_barn": 3.37, "natural_abundance_percent": 18.6, "tests_on_radicals": {"with pure d spin": "none", "with s-like spin": {"all_electron_a_in_HSE06_MHz": 511, "VASP's_error_percent": {"HSE06": 10, "r²SCAN": 10, "PBEsol": 12}}, "VASP's_error_in_b_in_HSE06_percent": -7}}, "¹⁷O": {"I": "5/2", "γ/2π_MHz/T": -5.774, "Q_barn": -0.0256, "natural_abundance_percent": 0.038, "tests_on_radicals": {"with s-like spin": {"all_electron_a_in_HSE06_MHz": -275, "VASP's_error_percent": {"HSE06": 3, "r²SCAN": 15, "PBEsol": 6}}, "with pure p spin": {"all_electron_a_in_HSE06_MHz": -58.8, "VASP's_error_percent": {"HSE06": 5, "r²SCAN": 69, "PBEsol": 19}}, "VASP's_error_in_b_in_HSE06_percent": 2}}}, "about_the_shells": "No symmetry was imposed on the runs. The approximate point group has those of the crystal's operations that keep the nearby atoms within 0.07 Å (0.2 Å in a flexible network, if its bonds match), and the main spins and their couplings within 15%, in HSE06 or on a mesh if one was run. Spins and tensors are averaged over it, since the supercell and its k-point often have less symmetry than the defect. Where they split like nuclei by more than that, the group found is too low. A shell is the nuclei of one element that lie about as far from the defect's middle and whose principal values match within about 5% of the largest, by symmetry or by chance. Its values are their mean, and its place, neighbours and axis are those of one of them. Only the defect's own atoms, those with the most spin and the most strongly coupled are given, and none that lies nearly as close to the defect's image in the next cell. The values are for one frozen structure, whose spin can be gathered on fewer atoms than ESR finds. A real centre that hops or tunnels between like distortions shows their average, and one on another of the host's sites may differ.", "approximate_point_group": "Cs", "shells": [{"nucleus": "¹⁴N", "count": 1, "role": "the defect's own and the one with the most spin in HSE06", "place_Å": "0.00 0.87 -0.42", "neighbours": "2 Si at 1.78 to 1.93 Å and 1 Hf at 2.41 Å", "spin_on_each_atom": {"HSE06": 0.895, "DD-PBE0": 0.898, "r²SCAN": 0.88, "PBEsol": 0.813}, "spin_in_its_sphere_in_HSE06": {"s": 0.023, "p": 0.567}, "isotropic_a_MHz": {"HSE06": 33.0, "DD-PBE0": 33.5, "r²SCAN": 58.9, "PBEsol": 24.1}, "core's_part_of_a_in_HSE06_MHz": -41.2, "axial_b_MHz": {"HSE06": 40.5, "DD-PBE0": 40.7, "r²SCAN": 40.4, "PBEsol": 36.8}, "principal_values_in_HSE06_MHz": [114, -8.44, -6.7], "axis_of_b_in_HSE06": "1.00 0.00 0.00", "quadrupole_coupling_eQVzz/h_MHz": {"HSE06": 4.85, "DD-PBE0": 4.88, "r²SCAN": 4.75, "PBEsol": 4.32}, "η_in_HSE06": 0.79}, {"nucleus": "²⁹Si", "count": 1, "role": "the defect's own", "place_Å": "0.00 -0.87 0.42", "from_the_nearest_atom_with_the_most_spin_Å": 1.93, "neighbours": "5 O at 1.80 to 2.00 Å, 1 N at 1.93 Å and 1 Si at 2.61 Å", "spin_on_each_atom": {"HSE06": -0.012, "DD-PBE0": -0.013, "r²SCAN": -0.015, "PBEsol": -0.011}, "spin_in_its_sphere_in_HSE06": {"s": -0.005, "p": -0.007, "d": -0.001}, "isotropic_a_MHz": {"HSE06": 43.9, "DD-PBE0": 44.4, "r²SCAN": 46.1, "PBEsol": 41.0}, "axial_b_MHz": {"HSE06": 1.11, "DD-PBE0": 1.13, "r²SCAN": 1.25, "PBEsol": 0.95}, "principal_values_in_HSE06_MHz": [46.1, 43.2, 42.4], "axis_of_b_in_HSE06": "0.00 -0.38 0.92"}, {"nucleus": "²⁹Si", "count": 1, "place_Å": "0.00 2.23 -1.57", "from_the_nearest_atom_with_the_most_spin_Å": 1.78, "neighbours": "3 O at 1.63 to 1.64 Å and 1 N at 1.78 Å", "spin_on_each_atom": {"HSE06": 0.013, "DD-PBE0": 0.013, "r²SCAN": 0.009, "PBEsol": 0.013}, "spin_in_its_sphere_in_HSE06": {"s": -0.004, "p": -0.005, "d": 0.008}, "isotropic_a_MHz": {"HSE06": 33.4, "DD-PBE0": 33.8, "r²SCAN": 35.7, "PBEsol": 29.3}, "axial_b_MHz": {"HSE06": 1.2, "DD-PBE0": 1.2, "r²SCAN": 1.17, "PBEsol": 1.14}, "principal_values_in_HSE06_MHz": [35.8, 32.9, 31.5], "axis_of_b_in_HSE06": "0.00 0.95 0.31"}, {"nucleus": "¹⁷⁷Hf", "count": 1, "place_Å": "-0.01 2.39 1.44", "from_the_nearest_atom_with_the_most_spin_Å": 2.41, "neighbours": "7 O at 2.11 to 2.25 Å and 1 N at 2.41 Å", "spin_on_each_atom": {"HSE06": -0.01, "DD-PBE0": -0.01, "r²SCAN": -0.011, "PBEsol": -0.01}, "spin_in_its_sphere_in_HSE06": {"p": -0.001, "d": -0.01}, "isotropic_a_MHz": {"HSE06": -13.1, "DD-PBE0": -13.3, "r²SCAN": -13.7, "PBEsol": -11.7}, "axial_b_MHz": {"HSE06": -0.66, "DD-PBE0": -0.68, "r²SCAN": -0.68, "PBEsol": -0.61}, "principal_values_in_HSE06_MHz": [-14.5, -12.5, -12.4], "axis_of_b_in_HSE06": "0.00 0.63 0.78"}, {"nucleus": "¹⁷O", "count": 2, "place_Å": "1.80 -0.87 0.40", "from_the_nearest_atom_with_the_most_spin_Å": 2.64, "neighbours": "2 Si at 1.66 to 1.80 Å and 1 Hf at 2.48 Å", "spin_on_each_atom": {"HSE06": 0.017, "DD-PBE0": 0.017, "r²SCAN": 0.02, "PBEsol": 0.026}, "spin_in_its_sphere_in_HSE06": {"s": 0.001, "p": 0.013}, "isotropic_a_MHz": {"HSE06": -7.72, "DD-PBE0": -7.82, "r²SCAN": -8.22, "PBEsol": -5.55}, "core's_part_of_a_in_HSE06_MHz": 2.23, "axial_b_MHz": {"HSE06": -3.33, "DD-PBE0": -3.27, "r²SCAN": -3.83, "PBEsol": -4.48}, "principal_values_in_HSE06_MHz": [-14.4, -4.55, -4.22], "axis_of_b_in_HSE06": "-0.42 0.86 -0.29", "quadrupole_coupling_eQVzz/h_MHz": {"HSE06": -5.91, "DD-PBE0": -5.92, "r²SCAN": -5.69, "PBEsol": -5.44}, "η_in_HSE06": 0.63}, {"nucleus": "¹⁷O", "count": 2, "place_Å": "2.05 2.38 1.00", "from_the_nearest_atom_with_the_most_spin_Å": 2.92, "neighbours": "1 Si at 1.63 Å and 2 Hf at 2.11 to 2.27 Å", "spin_on_each_atom": {"HSE06": 0.014, "DD-PBE0": 0.014, "r²SCAN": 0.016, "PBEsol": 0.02}, "spin_in_its_sphere_in_HSE06": {"s": 0.001, "p": 0.011}, "isotropic_a_MHz": {"HSE06": -4.58, "DD-PBE0": -4.62, "r²SCAN": -5.32, "PBEsol": -3.83}, "core's_part_of_a_in_HSE06_MHz": 1.84, "axial_b_MHz": {"HSE06": -2.58, "DD-PBE0": -2.54, "r²SCAN": -2.94, "PBEsol": -3.28}, "principal_values_in_HSE06_MHz": [-9.73, -2.05, -1.96], "axis_of_b_in_HSE06": "0.58 0.66 0.48", "quadrupole_coupling_eQVzz/h_MHz": {"HSE06": -2.84, "DD-PBE0": -2.85, "r²SCAN": -2.65, "PBEsol": -2.53}, "η_in_HSE06": 0.91}, {"nucleus": "¹⁷O", "count": 2, "place_Å": "-1.32 -0.88 -2.21", "from_the_nearest_atom_with_the_most_spin_Å": 2.83, "neighbours": "1 Si at 1.59 Å and 1 Hf at 1.99 Å", "spin_on_each_atom": {"HSE06": 0.006, "DD-PBE0": 0.006, "r²SCAN": 0.009, "PBEsol": 0.015}, "spin_in_its_sphere_in_HSE06": {"p": 0.006}, "isotropic_a_MHz": {"HSE06": -1.93, "DD-PBE0": -1.87, "r²SCAN": -2.37, "PBEsol": -2.0}, "core's_part_of_a_in_HSE06_MHz": 0.95, "axial_b_MHz": {"HSE06": -1.55, "DD-PBE0": -1.5, "r²SCAN": -1.9, "PBEsol": -2.79}, "principal_values_in_HSE06_MHz": [-5.04, -0.38, -0.36], "axis_of_b_in_HSE06": "0.30 0.71 0.64", "quadrupole_coupling_eQVzz/h_MHz": {"HSE06": -3.71, "DD-PBE0": -3.72, "r²SCAN": -3.48, "PBEsol": -3.26}, "η_in_HSE06": 0.27}, {"nucleus": "¹⁷O", "count": 2, "place_Å": "1.21 2.32 -2.65", "from_the_nearest_atom_with_the_most_spin_Å": 2.92, "neighbours": "1 Si at 1.63 Å and 2 Hf at 2.12 to 2.28 Å", "spin_on_each_atom": {"HSE06": 0.009, "DD-PBE0": 0.009, "r²SCAN": 0.011, "PBEsol": 0.013}, "spin_in_its_sphere_in_HSE06": {"p": 0.007}, "isotropic_a_MHz": {"HSE06": -1.0, "DD-PBE0": -1.03, "r²SCAN": -1.27, "PBEsol": -0.33}, "core's_part_of_a_in_HSE06_MHz": 1.29, "axial_b_MHz": {"HSE06": -1.9, "DD-PBE0": -1.87, "r²SCAN": -2.23, "PBEsol": -2.49}, "principal_values_in_HSE06_MHz": [-4.81, 0.94, 0.85], "axis_of_b_in_HSE06": "-0.05 -0.64 0.77", "quadrupole_coupling_eQVzz/h_MHz": {"HSE06": -3.12, "DD-PBE0": -3.13, "r²SCAN": -2.93, "PBEsol": -2.77}, "η_in_HSE06": 0.85}], "agreement_between_methods": {"about": "Each is against HSE06. The overlap is 1 − Σ|s − s′|/Σ(|s| + |s′|) over all atoms, and is 1 where their spins are the same. The counts and the mean are over the shells above that have a principal value of 5 MHz or more in HSE06, and the mean is of the changes' sizes, in the principal value whose axis lies nearest to that of HSE06's largest. DD-PBE0 has nearly HSE06's share of exact exchange in this host, so their agreement is little test.", "DD-PBE0": {"overlap_of_the_atoms'_spins": 1.0, "shells_with_the_same_sign_of_a": "7 of 7", "same_strongest_shell": true, "mean_change_in_the_largest_principal_value_percent": 1}, "r²SCAN": {"overlap_of_the_atoms'_spins": 0.98, "shells_with_the_same_sign_of_a": "7 of 7", "same_strongest_shell": true, "mean_change_in_the_largest_principal_value_percent": 12}, "PBEsol": {"overlap_of_the_atoms'_spins": 0.92, "shells_with_the_same_sign_of_a": "7 of 7", "same_strongest_shell": true, "mean_change_in_the_largest_principal_value_percent": 15}}, "host_crystal": {"space_group": "I4_1/amd", "primitive_cell_Å": ["3.2906 3.2906 2.9854", "-3.2906 -3.2906 2.9854", "3.2906 -3.2906 -2.9854"], "supercell_matrix": [[3, 1, 1], [-1, 0, 2], [-2, -3, -2]], "nearest_image_Å": 13.7}, "run_times": ["a rough start in PBEsol or PBEsol+U, an HSE06 relaxation, and the couplings in HSE06 and then in the three other methods, in VASP (180 atoms): 7,250 s on 16 vCPUs (Intel Xeon)."]}